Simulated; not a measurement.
{"formula": "Ca2Si", "space_group": "Fm-3m", "property": "refractive index and optical absorption", "method": {"name": "r²SCAN by independent particles, moved to HSE06's gap, without excitons, local fields, phonons or spin–orbit coupling", "program": "dft", "known_error": "In our tests on 54 crystals with direct gaps over 1.2 eV, it missed the refractive index measured below the gap by 3% on average, while Abbe numbers were about a quarter too high, and absorption near the edge was often only half the measured."}, "notes": ["The onsets share the error of HSE06's gap. In our tests on 150 semiconductors to which it gave 1 to 4 eV, HSE06 missed the measured gap by 0.3 eV on average, and was up to about 1 eV too narrow in ionic ones."], "caution": "Some of these results are doubtful; see the notes after them.", "structure": {"cell": {"a": 7.16}, "sites": [["Ca", "8c", 0.25, 0.25, 0.25], ["Si", "4a", 0, 0, 0]], "relaxed_in": "r²SCAN", "starting_structure": "a calculated one from the Materials Project"}, "values": {"refractive_index_at_long_wavelengths": 3.15, "electronic_permittivity": 9.92, "refractive_index_at_589_nm": 2.95, "abbe_number": null, "onset_of_direct_absorption_at_1_per_μm_eV": 1.06, "onset_above_band_gap_eV": 0.04, "onset_of_direct_absorption_at_10_per_μm_eV": 1.37, "direct_absorption_at_589_nm_per_μm": 20, "efficiency_of_an_ideal_solar_cell_0.5_μm_thick_by_direct_absorption_percent": 30.1}, "measured": ["Measured on Ca2Si (Pnma): refractive index 3.53 (film, transmission and reflection spectra)."], "ground_state": {"method": "r²SCAN", "program": "dft", "energy_above_hull_meV_per_atom": 0, "magnetic_order": "none"}, "notes_on_the_results": {"notes": ["Every transition is moved up by 0.28 eV, which makes the least direct gap 1.06 eV, as in HSE06. The band gap in HSE06 is 1.02 eV, and without phonons nothing is absorbed between the two.", "The transition across r²SCAN's least direct gap, at X, is allowed: its Kane energy 2|p|²/m is 1.00 eV, as a mean over polarisations. That is summed over the 2 transitions within about 0.03 eV of the lowest.", "Up to 8 eV, the mean ε₂, smoothed by 0.1 eV, has 5 peaks, of which the lowest in energy and the most prominent are 7.0 at 1.9 eV, 15 at 3.0 eV, 13 at 3.7 eV and 9.8 at 5.1 eV.", "Light of 589 nm lies above the direct gap, so the index there is the real part of a complex one, which we haven't tested and which can change fast with the wavelength. The index rises by 0.1754 from 656 to 486 nm, for an Abbe number of 11.2, which doesn't count, since the crystal absorbs at or near those wavelengths.", "Sunlight (AM1.5G) offers 47.1 mA/cm² above the band gap of 1.02 eV, of which a film 500 nm thick on a mirror, with no reflection at its front, absorbs 44.9. With only the radiative loss of a perfect absorber with that gap, a film's efficiency would be 30.1%.", "The remaining notes are on the crystal's structure and ground state.", "At its size, the gap in r²SCAN is typically 20 to 40% too narrow, by our tests, and can be under half the real one."]}, "run_times": {"this_property": ["HSE06 single point with band energies (3 atoms, 6×6×6 k-mesh, bands at 3 k-points): 8 s on 16 vCPUs (AMD EPYC).", "r²SCAN single point with independent-particle optics (3 atoms, 7×7×7 k-mesh, 39 bands, k·p interpolation between the k-points): 13 s on 4 vCPUs (AMD EPYC).", "r²SCAN single point with independent-particle optics (3 atoms, 7×7×7 k-mesh, 1 k-point for the optics, 16 empty bands): 3 s on 4 vCPUs (AMD EPYC).", "Together these used 3.2 vCPU-minutes."]}}